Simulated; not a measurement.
{"formula": "KCu3S2", "space_group": "C2/m", "property": "the gap and the moments in a hybrid functional", "method": {"name": "a hybrid functional, starting from the crystal as relaxed in r²SCAN", "program": "dft", "settings": {"hybrid": "PBE0"}, "run_in": "PBE0", "as_run": ["The DFT code calculated the crystal as relaxed in r²SCAN, with no atom moved, in PBE0, which has 25% exact exchange at every range, with the rest of exchange and correlation from PBE."], "in_general": "Bands and any moments are made self-consistent in the hybrid from the ground state's magnetic order, with atoms held and without spin–orbit coupling. The less a crystal screens, the more exact exchange it needs. In our tests against 125 nonmagnetic solids' measured gaps, HSE06 was mostly nearer where PBE0 gave under 5 eV, which averaged 0.5 too wide. PBE0 was nearer above. Beyond 6.5 eV both fell short. The DFT code gives the levels and the moments, and our own scripts find the band edges among them."}, "notes": ["The DFT code calculated the crystal as relaxed in r²SCAN, with no atom moved, in PBE0, which has 25% exact exchange at every range, with the rest of exchange and correlation from PBE."], "structure": {"cell": {"a": 14.52, "b": 3.869, "c": 8.246, "beta": 113.04}, "sites": [["K", "4i", 0.1338, 0, 0.0434], ["Cu", "4i", 0.0649, 0, 0.4115], ["Cu", "4i", 0.31, 0, 0.5799], ["Cu", "4i", 0.4061, 0, 0.3614], ["S", "4i", 0.1935, 0, 0.691], ["S", "4i", 0.4774, 0, 0.7589]], "relaxed_in": "r²SCAN", "starting_structure": "a measured one from the Crystallography Open Database"}, "values": {"band_gap_by_PBE0_in_eV": 2.21}, "notes_on_the_results": {"notes": ["Band gap (PBE0): 2.21 eV, indirect, from the zone-boundary point k = (1, 0, −0.5) to Γ. The least direct gap is 2.30 eV, at Γ. r²SCAN's own gap is 0.77 eV, and its least direct gap is 0.85 eV. Here k is in the reciprocal axes of the conventional cell."]}, "run_times": {"this_calculation": ["PBE0 single point (12 atoms, 80 k-points): 41 s on 16 vCPUs (Intel Xeon).", "PBE0 single point with band energies (12 atoms, 80 k-points, bands at 3 k-points): 82 s on 16 vCPUs (Intel Xeon).", "Together these used 33 vCPU-minutes."]}}